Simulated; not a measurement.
{"formula": "ZrTi2Ni2Pd2As4", "space_group": "Pm", "property": "plasma frequency and Fermi velocity", "method": {"name": "r²SCAN", "program": "The DFT code and BoltzTraP2 26.3.1", "known_error": "In our tests on 28 metals, its plasma frequencies missed the measured ones by 13% in the median and were mostly too high, most of all in the magnets Fe and FeSn, at 1.7 and 2.6 times the measured."}, "notes": ["BoltzTraP2 interpolated the bands from 819 irreducible k-points. The sums over the Fermi surface are at 300 K, without spin–orbit coupling. The plasma frequency is Drude's, unscreened. All electrons are taken to have one mean free path λ, which isn't calculated. Correlations that make electrons heavier are left out."], "caution": "Some of these results are doubtful; see the notes after them.", "structure": {"cell": {"a": 6.514, "b": 3.774, "c": 7.264, "beta": 90.71}, "sites": [["Zr", "1a", 0, 0, 0], ["Ti", "1a", 0.4901, 0, 0.8636], ["Ti", "1b", 0.5585, 0.5, 0.4823], ["Ni", "1a", 0.4108, 0, 0.2292], ["Ni", "1b", 0.6505, 0.5, 0.1174], ["Pd", "1a", 0.8886, 0, 0.6105], ["Pd", "1b", 0.1882, 0.5, 0.7349], ["As", "1a", 0.2914, 0, 0.5329], ["As", "1a", 0.7729, 0, 0.291], ["As", "1b", 0.287, 0.5, 0.0772], ["As", "1b", 0.7602, 0.5, 0.8081]], "relaxed_in": "r²SCAN", "starting_structure": "a calculated one from the Open Quantum Materials Database"}, "values": {"plasma_frequency_eV": 1.05, "rms_fermi_velocity_1e5_m_per_s": 2.03, "resistivity_times_mean_free_path_1e-16_ohm_m2": 95.6, "lowest_plasma_frequency_eV": 0.86, "highest_plasma_frequency_eV": 1.23, "resistivity_times_mean_free_path_along_best_axis_1e-16_ohm_m2": 73.3, "resistivity_times_mean_free_path_along_worst_axis_1e-16_ohm_m2": 140}, "ground_state": {"method": "r²SCAN", "program": "dft", "energy_above_hull_meV_per_atom": 22, "magnetic_order": "none"}, "notes_on_the_results": {"notes": ["The plasma frequency is 1.23 eV at 14° from [10−1], 1.03 along b and 0.86 at 7° from [101], with a root mean square of 1.05. On their own k-mesh, these sums have 0.17 states per eV and atom at the Fermi level.", "The resistivity times λ is 73.3 × 10⁻¹⁶ Ω m² at 16° from [10−1], 94.5 along b and 140 at 10° from [101], with a harmonic mean of 95.6.", "In this method it has few carriers, whose number rests on a slight overlap of the bands, so these figures are only rough."]}, "run_times": {"this_property": ["r²SCAN single point with band energies, 5 runs (11 atoms, 252 k-points): from 13 s (bands at 124 k-points) to 36 s (bands at 320 k-points) on 16 vCPUs, summing to 2.1 min.", "BoltzTraP2, band interpolation and Boltzmann transport, 3 runs (11 atoms, 5 bands): from 3 s (124 irreducible k-points) to 5 s (819 irreducible k-points) on 4 vCPUs (Intel Xeon), summing to 11 s.", "Together these used 34 vCPU-minutes."]}}